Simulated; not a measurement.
{"material": "amorphous Sb₃₃Ge₃₂Te₃₅", "nominal_atomic_percent": {"Ge": 32.0, "Sb": 33.0, "Te": 35.0}, "how_its_cells_were_made": "A learned potential (a NEP) cooled 6 melts of about 100 atoms (starting temperature 1200 K) at 0.7 K/ps, under 0.3 GPa, and another, PET-MAD, annealed them. VASP, in r²SCAN+rVV10 without spin, then relaxed each glass's atoms and volume at 0 K. The melts were cooled under a load, which was chosen to bring six trial glasses near their measured densities. So fast a quench leaves more disorder than a real glass has, and the composition may really crystallise or unmix.", "cell": "Number 4 of 6. One cell's values scatter about the glass's.", "atoms_in_the_cell": {"Ge": 33, "Sb": 34, "Te": 36}, "structure": {"method": "A learned potential's quench, last relaxed in r²SCAN+rVV10 by our DFT code.", "cubic_cell_side_angstrom": 14.783, "positions_angstrom": {"Ge": [[8.74, 6.6, 9.16], [1.97, 9.8, 5.08], [10.01, 1.92, 5.49], [6.44, 6.12, 5.53], [13.55, 3.22, 13.87], [2.84, 6.3, 5.71], [2.2, 14.21, 4.85], [9.47, 2.47, 11.46], [14.38, 10.14, 4.19], [3.54, 2.72, 5.02], [10.18, 4.54, 12.65], [10.73, 11.74, 5.19], [4.07, 6.04, 0.07], [0.64, 6.46, 10.25], [11.69, 8.93, 9.88], [4.19, 8.57, 11.22], [2.91, 11.86, 12.77], [6.97, 2.7, 8.01], [5.92, 4.94, 7.66], [9.09, 6.52, 11.65], [12.26, 10.83, 1.37], [13.7, 3.49, 7.59], [1.03, 10.28, 9.28], [14.18, 5.92, 8.14], [8.94, 0.45, 12.82], [11.78, 1.82, 7.35], [12.94, 0.9, 14.57], [11.84, 13.92, 4.59], [13.36, 10.12, 8.33], [3.04, 11.91, 4.12], [10.95, 8.12, 12.19], [1.17, 3.72, 13.45], [11.04, 14.29, 13.73]], "Sb": [[7.12, 3.45, 14.17], [9.08, 11.88, 7.28], [10.97, 1.01, 9.75], [7.11, 11.06, 11.42], [5.11, 3.94, 1.38], [14.54, 5.12, 3.91], [3.09, 2.04, 14.24], [2.32, 14.65, 9.01], [8.92, 7.28, 0.56], [6.86, 7.87, 2.5], [7.16, 4.9, 3.29], [13.46, 1.14, 11.19], [8.18, 0.12, 2.26], [6.84, 0.61, 14.49], [0.58, 2.36, 9.4], [5.86, 11.69, 8.85], [6.44, 14.66, 8.78], [7.23, 7.76, 13.06], [2.05, 4.3, 10.99], [3.8, 0.06, 2.69], [12.95, 6.96, 13.55], [0.21, 14.02, 0.4], [11.68, 12.07, 12.29], [0.34, 7.18, 5.96], [7.45, 10.05, 5.53], [6.96, 12.25, 2.24], [12.69, 4.69, 11.8], [9.15, 10.59, 3.28], [9.63, 4.46, 0.52], [12.19, 12.59, 8.66], [14.56, 8.54, 11.78], [12.64, 4.36, 1.39], [12.28, 9.62, 5.81], [11.06, 7.65, 3.84]], "Te": [[1.22, 11.56, 6.92], [10.23, 13.2, 1.16], [0.16, 2.75, 5.39], [1.43, 5.84, 0.17], [8.74, 7.41, 5.94], [13.46, 14.32, 6.79], [1.58, 1.68, 1.79], [13.63, 8.47, 2.18], [5.45, 12.06, 13.49], [4.58, 8.43, 0.98], [4.94, 6.02, 12.32], [11.79, 5.13, 4.85], [1.75, 14.7, 12.83], [13.81, 12.59, 3.19], [2.25, 8.98, 13.12], [3.33, 11.83, 10.09], [6.13, 7.12, 9.12], [14.23, 13.23, 10.58], [2.88, 5.04, 3.44], [9.29, 3.8, 7.33], [6.25, 2.35, 4.58], [10.12, 10.14, 13.77], [3.36, 4.29, 7.37], [7.15, 3.29, 10.67], [4.7, 8.13, 5.5], [4.36, 1.05, 10.58], [13.92, 11.42, 14.01], [2.54, 7.96, 9.06], [9.18, 9.34, 9.22], [11.73, 6.72, 8.38], [8.7, 13.44, 10.84], [5.62, 12.47, 4.71], [8.4, 14.52, 6.17], [3.02, 12.34, 1.51], [4.03, 0.24, 6.79], [12.11, 1.73, 2.18]]}}, "density": {"method": "The volume that VASP's r²SCAN+rVV10 gave after the learned potential's quench.", "known_error": "It was about 4% under the measured density in 32 chalcogenide glasses and films.", "g_per_cm3": 5.72}, "thermal_conductivity": {"method": "Calculated by the harmonic theory of Allen and Feldman, in r²SCAN+rVV10 without spin, by our plane-wave PAW DFT code. That relaxed the cell's atoms again at its volume, to 0.003 eV/Å, and found its force constants by perturbation theory, at 300 eV and Γ. They were interpolated to 4×4×4 wavevectors. The long-ranged forces of the Born charges are left out in this cell, where the filled and empty levels at that k-point, which may be a defect's, lie within 0.5 eV, and the levels there are smeared by 0.05 eV. A mode's diffusivity sums its couplings to the others by the heat flux, and we gave that sum's delta function a Gaussian's standard deviation of 0.3 meV, which is four spacings of the lower half of the modes. The modes have Bose–Einstein statistics, and the structure is frozen at every temperature. Anharmonicity, the long free paths of sound waves, any electrons' heat and a film's interfaces are left out.", "known_error": "It usually reads low, and it failed its check on changes. For about 35 chalcogenide glasses and films at room temperature, it gave a median of about 0.75 of the measured value, and 0.6 to 1.15 for eight in ten. Most bulk selenides read about 0.7, as did Ge₂Sb₂Te₅, the best-measured film, while one laboratory's films and two Te-rich glasses mostly read high. It followed the changes among bulk Ge–Ga–Se glasses, but among like tellurides it did worse than assuming none. Other temperatures are unchecked, and many such glasses soften or crystallise below 600 K.", "at_300_k_w_per_m_k": 0.161, "along_x_y_and_z_at_300_k_w_per_m_k": [0.177, 0.157, 0.15], "by_temperature_w_per_m_k": {"100 K": 0.151, "150 K": 0.157, "200 K": 0.159, "250 K": 0.16, "300 K": 0.161, "400 K": 0.162, "500 K": 0.162, "600 K": 0.162}}, "run_times": ["r²SCAN+rVV10 relaxation, perturbation theory and Allen–Feldman sums in our DFT code (103 atoms): 3,487 s on 16 vCPUs (AMD EPYC)."]}